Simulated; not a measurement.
{"formula": "Cu2InAlSeS3", "space_group": "P1", "property": "refractive index and optical absorption", "method": {"name": "r²SCAN by independent particles, moved to HSE06's gap, without excitons, local fields, phonons or spin–orbit coupling", "program": "dft", "known_error": "In our tests on 54 crystals with direct gaps over 1.2 eV, it missed the refractive index measured below the gap by 3% on average, while Abbe numbers were about a quarter too high, and absorption near the edge was often only half the measured."}, "notes": ["The onsets share the error of HSE06's gap. In our tests on 80 compounds of Cu or Ag, HSE06 missed the measured gap by 0.35 eV on average, and was usually too narrow.", "The remaining notes are on the crystal's structure and ground state.", "r²SCAN puts Cu's and Ag's filled d levels too high, so such a compound's gap is typically 0.6 to 1.1 eV too narrow, and can close."], "caution": "Some of these results are doubtful; see the notes after them.", "values": {"refractive_index_at_long_wavelengths": 2.55, "electronic_permittivity": 6.52, "refractive_index_at_589_nm": 2.86, "refractive_index_at_589_nm_by_polarisation": {"nearly perpendicular to the ab plane": 2.83, "at 14° from a": 2.86, "at 17° from b": 2.88}, "birefringence_at_long_wavelengths": 0.035, "birefringence_at_589_nm": 0.051, "abbe_number": null, "onset_of_direct_absorption_at_1_per_μm_eV": 1.96, "onset_above_band_gap_eV": 0.08, "onset_of_direct_absorption_at_10_per_μm_eV": 2.97, "direct_absorption_at_589_nm_per_μm": 3.1, "efficiency_of_an_ideal_solar_cell_0.5_μm_thick_by_direct_absorption_percent": 22.9}, "structure": {"cell": {"a": 5.475, "b": 5.48, "c": 6.693, "alpha": 113.85, "beta": 114.16, "gamma": 90.2}, "sites": [["Cu", "1a", 0, 0, 0], ["Cu", "1a", 0.2051, 0.7333, 0.4713], ["In", "1a", 0.7318, 0.26, 0.4843], ["Al", "1a", 0.4743, 0.516, 0.9921], ["Se", "1a", 0.5915, 0.1205, 0.7517], ["S", "1a", 0.1282, 0.6495, 0.753], ["S", "1a", 0.337, 0.392, 0.2228], ["S", "1a", 0.8527, 0.857, 0.2225]], "relaxed_in": "r²SCAN", "starting_structure": "a calculated one from the Open Quantum Materials Database"}, "ground_state": {"method": "r²SCAN", "program": "dft", "energy_above_hull_meV_per_atom": 25, "magnetic_order": "none"}, "notes_on_the_results": {"notes": ["Every transition is moved up by 0.85 eV, which makes the least direct gap 1.88 eV, as in HSE06. That is also its band gap.", "The transition across r²SCAN's least direct gap, at Γ, is allowed: its Kane energy 2|p|²/m is 1.3 eV, as a mean over polarisations. Another strong transition lies only 0.10 eV higher, and isn't counted.", "Some polarisation reaches 1 per μm at 1.89 eV, and at 2.01 eV all of them do, a spread of 0.12 eV.", "Up to 9 eV, the mean ε₂, smoothed, has peaks of 4.6 at 3.3 eV, 8.5 at 6.3 eV and 9.3 at 8.0 eV.", "Light of 589 nm lies above the direct gap, so the index there is the real part of a complex one, which we haven't tested and which can change fast with the wavelength. The mean index rises by 0.0609 from 656 to 486 nm, for an Abbe number of 30.5, which doesn't count, since the crystal absorbs at or near those wavelengths.", "Sunlight (AM1.5G) offers 17.6 mA/cm² above the band gap of 1.88 eV, of which a film 500 nm thick on a mirror, with no reflection at its front, absorbs 15.8. With only the radiative loss of a perfect absorber with that gap, a film's efficiency would be 22.9%."]}, "run_times": {"this_property": ["HSE06 single point with band energies (8 atoms, 100 k-points, bands at 1 k-point): 1.8 min on 16 vCPUs (AMD EPYC).", "r²SCAN single point with independent-particle optics, 2 runs (8 atoms, 120 k-points): 25 s (1 k-point for the optics, 12 empty bands) and 8.6 min (32 empty bands) on 4 vCPUs (AMD EPYC).", "Together these used 65 vCPU-minutes."]}}